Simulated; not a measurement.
{"formula": "La2Co4Ge3As", "space_group": "P4mm", "property": "relaxed structure and formation energy", "method": {"name": "r²SCAN", "program": "dft", "known_error": "On magnetic metals in our tests, it missed measured formation enthalpies by 0.08 eV per atom and volumes by 2% on average. Its competing phases and elements may have used any of our builds. Put on one zero, their energies agreed within 0.13 meV per atom in nine of ten, but about one magnetic run in fifty ended in another state."}, "notes": ["A learned potential took the relaxation's first steps, and DFT finished it. No distortion of lower symmetry was looked for, except any that an order of spins or orbitals brings, so the crystal may be unstable against one.", "The hull is built from a list of measured and predicted phases of these elements, in the same method. Most of those were relaxed by a learned potential and then loosely by DFT, which in a few left the potential's cell as it was.", "In our tests the cohesive energies of 22 transition metals missed by 0.4 eV per atom on average, and a compound carries its elements' errors in proportion.", "The states at the Fermi level are averaged over about 0.1 eV.", "A label such as La1 counts that element's sites, in the structure's order.", "Our list of phases has no other structure of this formula, so none was compared.", "r²SCAN puts the magnetic metals Cr, Fe and Co too low in energy beside many of their compounds, so one that has been made can seem unstable, most of all where that element is among its competing phases. In our tests, the formation energies of CoSb, Co₂P, Zr₂Co, HfCo₂, FeGe, FeSi and Cr₃Si lay about 0.1 to 0.2 eV per atom above measured ones, but those of Pt's alloys with Cr or Fe (CrPt₃, FePt, FePt₃ and Fe₃Pt) lay about as far below.", "r²SCAN can give a metal moments that are too large, or that the real one lacks, and can choose the wrong order."], "structure": {"cell": {"a": 4.154, "c": 9.977}, "sites": [["La", "1a", 0, 0, 0], ["La", "1b", 0.5, 0.5, 0.4992], ["Co", "2c", 0.5, 0, 0.2482], ["Co", "2c", 0.5, 0, 0.7498], ["Ge", "1a", 0, 0, 0.3618], ["Ge", "1a", 0, 0, 0.6399], ["Ge", "1b", 0.5, 0.5, 0.8553], ["As", "1b", 0.5, 0.5, 0.14]], "relaxed_in": "r²SCAN", "before_relaxation": {"source": "a calculated one, made by putting other elements into a structure from the Materials Project or the Crystallography Open Database and relaxing it with the learned potential PET-OMat", "space_group": "P4mm", "cell": {"a": 4.101, "c": 10.28}, "sites": [["La", "1a", 0, 0, 0], ["La", "1b", 0.5, 0.5, 0.4935], ["Co", "2c", 0.5, 0, 0.2455], ["Co", "2c", 0.5, 0, 0.747], ["Ge", "1a", 0, 0, 0.3604], ["Ge", "1a", 0, 0, 0.6316], ["Ge", "1b", 0.5, 0.5, 0.8583], ["As", "1b", 0.5, 0.5, 0.1339]]}}, "values": {"formation_energy_eV_per_atom": -0.597, "energy_above_hull_meV_per_atom": 60, "cohesive_energy_eV_per_atom": 4.72, "band_gap_eV": 0.0, "states_at_fermi_level_per_eV_per_atom": 0.6, "unenhanced_sommerfeld_coefficient_mJ_per_K2_per_mol_of_atoms": 1.4, "density_g_per_cm3": 7.78, "volume_Å3_per_atom": 17.22, "magnetic_order": "ferromagnetic", "kind_of_order_is_decided_in_this_method": true, "net_moment_μB_per_formula_unit": 3.55, "dimensions_of_bonding": 3, "is_polar": true, "nearest_neighbours_Å": {"Co–Ge": 2.33, "Co–As": 2.34, "La–Co": 3.23, "La–Ge": 3.24}, "neighbours": {"La1": "8 Co (4 at 3.23 and 4 at 3.25 Å), 4 As at 3.25 Å and 4 Ge at 3.27 Å [2 more Ge at 3.59 to 3.61 Å]", "La2": "8 Ge (4 at 3.24 and 4 at 3.26 Å) and 8 Co at 3.25 Å [1 more Ge at 3.55 Å]", "Co1": "2 As at 2.34 Å, 2 Ge at 2.37 Å, 4 Co at 2.94 Å and 4 La (2 at 3.23 and 2 at 3.25 Å)", "Co2": "4 Ge (2 at 2.33 and 2 at 2.35 Å), 4 Co at 2.94 Å and 4 La at 3.25 Å", "Ge1 and Ge2": "4 Co at 2.35 to 2.37 Å, 1 Ge at 2.78 Å and 4 La at 3.24 to 3.26 Å [1 more La at 3.59 to 3.61 Å]", "Ge3": "4 Co at 2.33 Å, 1 As at 2.84 Å and 4 La at 3.27 Å [1 more La at 3.55 Å]", "As": "4 Co at 2.34 Å, 1 Ge at 2.84 Å and 4 La at 3.25 Å"}, "lowest_mixture_of_other_formulas": [{"formula": "LaCo2Ge2", "space_group": "I4/mmm", "share_of_atoms": 0.5, "formation_energy_eV_per_atom": -0.537, "structure_is_from": "the Materials Project"}, {"formula": "LaAs", "space_group": "Fm-3m", "share_of_atoms": 0.2, "formation_energy_eV_per_atom": -1.838, "structure_is_from": "the Materials Project"}, {"formula": "CoGe", "space_group": "Pnma", "share_of_atoms": 0.2, "formation_energy_eV_per_atom": -0.104, "structure_is_by_analogy": true}, {"formula": "Co", "share_of_atoms": 0.1}], "energy_above_that_mixture_meV_per_atom": 60}, "notes_on_the_results": {"notes": ["Through its 4 As, La1 shares edges with 4 La, and corners with 4 La (La–As–La 129°). That count leaves out Co and Ge.", "The formation energy is relative to double hcp La, ferromagnetic fcc Co (lower in r²SCAN than its usual form), diamond Ge and black As (not its usual form)."]}, "run_times": {"relaxation_and_ground_state": ["The learned potential PET-OMat, first guess at the structure, which DFT may not use (10 atoms): 8 s on 4 vCPUs (AMD EPYC).", "r²SCAN single point, 16 runs: from 15 s (10 atoms, 196 k-points, light settings) to 49 s (20 atoms, 98 k-points, spin-polarised, light settings) on 4 vCPUs (AMD EPYC), summing to 9.3 min.", "r²SCAN single point, 9 runs (spin-polarised): from 17 s (20 atoms, 100 k-points, light settings) to 51 s (20 atoms, 288 k-points) on 16 vCPUs (AMD EPYC), summing to 4.5 min.", "r²SCAN relaxation, 5 runs (spin-polarised): from 31 s (10 atoms, 256 k-points, 6 steps) to 89 s (20 atoms, 120 k-points, 7 steps) on 16 vCPUs (AMD EPYC), summing to 4.3 min.", "r²SCAN single point with band energies (10 atoms, 576 k-points, bands at 144 k-points, spin-polarised): 34 s on 16 vCPUs (AMD EPYC).", "Together these used 3.1 vCPU-hours."]}}